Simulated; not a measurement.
{"formula": "VP2O7", "space_group": "P2_1/c", "property": "Bader charges", "method": {"name": "r²SCAN+U (U = 1 eV on V), with Bader's analysis of the density", "program": "our DFT code", "known_error": "In our tests on over 100 crystals, our DFT code's and VASP's mean charges of an element differed by 0.01 e in the median, and by about 0.3 e at most, in perchlorates, where our DFT code's match a calculation with all the electrons."}, "notes": ["Sites are numbered by element in the order of the structure's list, and are given only where an element's atoms differ by 0.05 e or more.", "A Bader charge is not an oxidation state: in a salt it's usually smaller, and in an alloy it also counts how the atoms share the space.", "Our own script averages the atoms' charges, and gives any maximum of the density on a bond between two like atoms of a non-metal or metalloid to those atoms.", "The remaining notes are on the crystal's structure and ground state.", "r²SCAN+U can choose the wrong magnetic order, or give one to a crystal that really has none.", "A U can give moments to a compound with one d electron that really has none, as it does the metal SrVO₃, and VO₂, whose ions really pair."], "values": {"mean_charges_e": {"V": 2.36, "P": 3.9, "O": -1.45}, "charges_of_unlike_sites_e": {"O1": -1.38, "O2": -1.43, "O3": -1.45, "O4": -1.43, "O5": -1.46, "O6": -1.59, "O7": -1.43}, "mean_basin_volumes_Å3": {"V": 6.7, "P": 2.8, "O": 15.6}}, "structure": {"cell": {"a": 7.163, "b": 7.968, "c": 9.375, "beta": 110.47}, "sites": [["V", "4e", 0.2236, 0.0093, 0.2544], ["P", "4e", 0.1752, 0.7036, 0.4528], ["P", "4e", 0.4271, 0.2397, 0.5557], ["O", "4e", 0.0344, 0.5816, 0.3388], ["O", "4e", 0.1404, 0.6161, 0.8986], ["O", "4e", 0.169, 0.6817, 0.6109], ["O", "4e", 0.301, 0.1914, 0.3947], ["O", "4e", 0.3138, 0.1424, 0.12], ["O", "4e", 0.3899, 0.6512, 0.4534], ["O", "4e", 0.4845, 0.5868, 0.8456]], "relaxed_in": "r²SCAN+U (U = 1 eV on V)", "starting_structure": "a calculated one from the Materials Project"}, "ground_state": {"method": "r²SCAN+U", "program": "our DFT code", "energy_above_hull_meV_per_atom": 0, "magnetic_order": "ferromagnetic"}, "notes_on_the_results": {"notes": ["The basins leave out 3% of the cell, where the density is under 0.001 electrons per bohr³.", "The remaining notes are on the crystal's structure and ground state.", "The gap depends on the magnetic order: on the k-points of the final runs in r²SCAN+U, an order with opposed spins at +0.8 meV per V has a gap about 0.3 eV wider than the given order's."]}, "run_times": {"this_property": ["Our DFT code, r²SCAN+U single point with Bader charges (40 atoms, 90 k-points, spin-polarised): 3.0 min on 16 vCPUs (Intel Xeon)."]}}